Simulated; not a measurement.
{"formula": "AgAuCl4", "space_group": "C2/c", "property": "point defect", "of": {"defect": "Ag on Au's site"}, "method": {"name": "HSE06 supercell at one k-point, with the atoms held where r²SCAN+rVV10 left them after a search in PBEsol, and corrected for its size", "program": "VASP 6.6.1, with our DFT code for the band gap and the permittivities, and pydefect 0.10.1 for the correction"}, "notes": ["Charges from 0 to −4 were calculated, in a supercell of 60 atoms whose images lie 11.8 Å apart. There, at one mean-value k-point, away from Γ, VASP relaxed 15 defect structures with PBEsol, and then, with r²SCAN+rVV10, the best at each charge that the defect held. A relaxation stops, often at its first step in the second functional, once it is predicted to gain under 4 meV more in the first or 8 meV in the second, and that gain is counted. One that runs out of steps may have up to 50 meV left. The size correction (after Kumagai and Oba) uses a static permittivity of 5.8 to 8.4 by axis.", "VASP then ran HSE06 on three of the defect's structures and on the perfect cell, with the atoms held. Those are the states that were stable in r²SCAN or might become so, with any other spin that lay lowest in PBEsol but that neither of the two could hold, and the hybrid hasn't tested any other charge. The valence-band top is the perfect cell's highest level, moved by r²SCAN's step from its k-point to the true top, and the gap of 1.8 eV is HSE06's by our DFT code. These values leave out spin–orbit coupling, which widens the ground state's gap by 0.03 eV.", "Each charge's spin was chosen at a k-point that splits degenerate levels, and in PBEsol unless another came close there, so a higher one may be the true one. Only the nearest neighbours are listed, so longer bonds may be left out.", "The remaining notes are on the crystal's structure and ground state.", "r²SCAN+rVV10 puts Cu's and Ag's filled d levels too high, so such a compound's gap is typically 1 to 2 eV too narrow, and can close."], "caution": "Some of these results are doubtful; see the notes after them.", "values": {"host_band_gap_eV": 1.77, "stable_charges": [0, -1], "further_charges_may_be_stable": true, "transition_levels": [{"charges": "0/-1", "above_valence_band_eV": 1.19, "below_conduction_band_eV": 0.59}]}, "structure": {"cell": {"a": 12.405, "b": 4.024, "c": 13.041, "beta": 117.84}, "sites": [["Ag", "4e", 0, 0.4836, 0.25], ["Au", "4a", 0, 0, 0], ["Cl", "8f", 0.1206, 0.016, 0.4087], ["Cl", "8f", 0.1404, 0.3197, 0.6502]], "relaxed_in": "r²SCAN+rVV10", "starting_structure": "a measured one from the Crystallography Open Database"}, "ground_state": {"method": "r²SCAN+rVV10", "program": "our DFT code", "energy_above_hull_meV_per_atom": 0, "magnetic_order": "none"}, "notes_on_the_results": {"notes": ["As the Fermi level rises through the gap, the defect's charge goes from 0 to −1. (0/−1) lies 1.19 eV above the valence-band top and 0.59 eV below the conduction-band bottom. No positive state was found to be stable in the gap.", "Counting from the valence-band top, the study from r²SCAN+rVV10's energies, in the same gap, has (0/−1) at 1.27 eV.", "At a charge of −1, with one unpaired electron and 41% of the atoms' spin on one Ag, it has 4 Cl at 2.44 Å, where Au had 4 Cl at 2.31 Å. At a charge of 0, it has 4 Cl at 2.34 Å, where Au had 4 Cl at 2.31 Å.", "Where Ag has a partly filled d or f shell, its levels are less sure, since its structures and spins come from semilocal functionals, and a hybrid too can misplace such a shell. No run was made at a positive charge, since the search stops where PBEsol shows no level of the defect's own for more holes, so such a state isn't ruled out."], "on_the_method": {"known_error": "This sort of defect wasn't checked systematically, but donors' levels deeper than 0.1 eV were 0.3 eV from measured ones on average, and anion vacancies' 0.5 eV."}}, "run_times": {"this_property": ["Our DFT code, r²SCAN single point, 2 runs (12 atoms): 18 s (36 k-points) and 40 s (162 k-points) on 4 vCPUs (AMD EPYC).", "Our DFT code, r²SCAN single point with band energies (12 atoms, 108 k-points, bands at 146 k-points): 13 s on 16 vCPUs (AMD EPYC).", "Our DFT code, r²SCAN single point with band energies (12 atoms, 108 k-points, bands at 5 k-points): 27 s on 4 vCPUs (AMD EPYC).", "Our DFT code, HSE06 single point with band energies (12 atoms, 64 k-points, bands at 1 k-point): 3.6 min on 16 vCPUs (Intel Xeon).", "Our DFT code, r²SCAN single point with band energies (12 atoms, 100 k-points, bands at 4 k-points): 12 s on 4 vCPUs (Intel Xeon).", "Our DFT code, r²SCAN DFPT Γ-point phonons, permittivity and Born charges with their ground state (12 atoms, 162 k-points, further k-points of its own for the field's response): 90 s on 16 vCPUs (Intel Xeon).", "pydefect, finite-size charge corrections, 16 runs: 2 to 3 s each on 4 vCPUs (AMD EPYC), summing to 43 s.", "Its runs, timed or not, include those on the perfect crystal, and the semilocal search for the defect's structures."]}}